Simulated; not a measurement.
{"formula": "C13H13N3O2S", "space_group": "P-1", "property": "relaxed structure and formation energy", "method": {"name": "r²SCAN+rVV10", "program": "dft", "known_error": "On molecular and organic crystals with hydrogen in our tests, none with a Hubbard U, it put 14 formation energies 0.1 eV per atom below their measured enthalpies, and made volumes 5% too small, on average. Its competing phases and elements may have used any of our builds. Put on one zero, their energies agreed within 0.13 meV per atom in nine of ten, but about one magnetic run in fifty ended in another state."}, "notes": ["The hull is built from a list of measured and predicted phases of these elements, in the same method. Most of those were relaxed by a learned potential and then loosely by DFT, which in a few left the potential's cell as it was.", "The formation energy leaves out zero-point energy, which matters with so much hydrogen.", "The cohesive energy is relative to free atoms, and not to free molecules.", "An organic compound can lie far above the hull and still keep, since its bonds change only over high barriers.", "The groups are judged by their atoms' distances, and leave out bonds to metals.", "A label such as C1 counts that element's sites, in the structure's order.", "The formation energy is relative to graphite, H₂ molecules, O₂ molecules, N₂ molecules and orthorhombic S₈.", "Our list of phases has no other structure of this formula, so none was compared.", "In a crystal of molecules, the gap in r²SCAN+rVV10 was typically 35 to 45% narrower than by G₀W₀ in our tests."], "structure": {"cell": {"a": 8.666, "b": 9.744, "c": 9.6, "alpha": 60.38, "beta": 67.21, "gamma": 62.67}, "sites": [["C", "2i", 0.0846, 0.2939, 0.1538], ["C", "2i", 0.1718, 0.7552, 0.1123], ["C", "2i", 0.2103, 0.0005, 0.4042], ["C", "2i", 0.2165, 0.3393, 0.5392], ["C", "2i", 0.2287, 0.3567, 0.1254], ["C", "2i", 0.2282, 0.449, 0.5838], ["C", "2i", 0.2774, 0.0462, 0.5808], ["C", "2i", 0.2783, 0.5858, 0.1041], ["C", "2i", 0.2848, 0.1669, 0.6265], ["C", "2i", 0.3204, 0.7727, 0.6162], ["C", "2i", 0.3369, 0.8739, 0.669], ["C", "2i", 0.3621, 0.1147, 0.7553], ["C", "2i", 0.3679, 0.2346, 0.79], ["H", "2i", 0.0329, 0.6592, 0.7628], ["H", "2i", 0.0489, 0.3453, 0.0357], ["H", "2i", 0.0843, 0.8321, 0.0246], ["H", "2i", 0.0912, 0.7451, 0.2346], ["H", "2i", 0.1545, 0.3857, 0.4386], ["H", "2i", 0.1771, 0.5837, 0.5174], ["H", "2i", 0.2628, 0.8188, 0.0829], ["H", "2i", 0.3604, 0.5934, -0.0169], ["H", "2i", 0.3585, 0.6373, 0.6812], ["H", "2i", 0.3648, 0.5072, 0.1927], ["H", "2i", 0.3955, 0.8196, 0.7734], ["H", "2i", 0.4224, -0.0164, 0.8264], ["H", "2i", 0.4284, 0.1961, 0.8893], ["O", "2i", 0.155, 0.5033, 0.1426], ["O", "2i", 0.3868, 0.2921, 0.0846], ["N", "2i", 0.2131, 0.1098, 0.4465], ["N", "2i", 0.2561, 0.834, 0.4839], ["N", "2i", 0.3018, 0.3994, 0.7078], ["S", "2i", 0.1488, 0.0717, 0.2198]], "relaxed_in": "r²SCAN+rVV10", "before_relaxation": {"source": "a measured one from the Crystallography Open Database", "space_group": "P-1", "cell": {"a": 8.658, "b": 9.739, "c": 9.919, "alpha": 62.66, "beta": 71.42, "gamma": 65.02}, "sites": [["C", "2i", 0.0836, 0.2913, 0.1641], ["C", "2i", 0.1774, 0.7498, 0.1187], ["C", "2i", 0.2114, 0.0034, 0.3993], ["C", "2i", 0.2241, 0.3332, 0.5437], ["C", "2i", 0.2273, 0.3567, 0.1329], ["C", "2i", 0.2372, 0.4407, 0.5913], ["C", "2i", 0.2787, 0.0472, 0.5765], ["C", "2i", 0.2788, 0.5879, 0.1083], ["C", "2i", 0.2865, 0.1665, 0.6264], ["C", "2i", 0.3174, 0.7818, 0.601], ["C", "2i", 0.3336, 0.8796, 0.6585], ["C", "2i", 0.3582, 0.1176, 0.7546], ["C", "2i", 0.3641, 0.2347, 0.793], ["H", "2i", 0.0042, 0.6773, 0.7561], ["H", "2i", 0.0315, 0.3439, 0.0718], ["H", "2i", 0.1014, 0.8124, 0.0432], ["H", "2i", 0.1108, 0.7354, 0.2193], ["H", "2i", 0.174, 0.3725, 0.4573], ["H", "2i", 0.196, 0.5521, 0.5335], ["H", "2i", 0.2542, 0.8066, 0.1002], ["H", "2i", 0.3426, 0.6012, 0.0056], ["H", "2i", 0.3517, 0.6692, 0.6555], ["H", "2i", 0.3603, 0.5258, 0.1805], ["H", "2i", 0.3793, 0.8348, 0.7484], ["H", "2i", 0.4018, 0.007, 0.8141], ["H", "2i", 0.4126, 0.1991, 0.8794], ["O", "2i", 0.159, 0.5027, 0.1443], ["O", "2i", 0.3782, 0.2926, 0.0984], ["N", "2i", 0.217, 0.1105, 0.4443], ["N", "2i", 0.2552, 0.8409, 0.4717], ["N", "2i", 0.3051, 0.3944, 0.7147], ["S", "2i", 0.146, 0.0749, 0.2215]]}}, "values": {"formation_energy_eV_per_atom": -0.129, "energy_above_hull_meV_per_atom": 228, "cohesive_energy_eV_per_atom": 4.93, "band_gap_eV": 2.81, "gap_is_direct": false, "least_direct_gap_eV": 2.84, "density_g_per_cm3": 1.49, "volume_Å3_per_atom": 9.57, "magnetic_order": "none", "covalent_groups_of_non_metals_per_formula_unit": {"C13H13N3O2S": 1}, "dimensions_of_bonding": 0, "is_polar": false, "nearest_neighbours_Å": {"C–H": 1.08, "C–O": 1.21, "C–N": 1.33, "C–C": 1.39, "C–S": 1.75}, "neighbours": {"C1": "2 H at 1.09 and 1.10 Å (108° apart), 1 C at 1.51 Å and 1 S at 1.79 Å (C–C–S 115°)", "C2": "3 H at 1.09 Å and 1 C at 1.50 Å", "C3": "2 N at 1.33 and 1.34 Å (128° apart) and 1 S at 1.75 Å", "C4, C11 and C12": "1 H at 1.08 Å and 2 C at 1.39 to 1.40 Å (C–C–C 117 to 119°)", "C5": "2 O at 1.21 and 1.34 Å (124° apart) and 1 C at 1.51 Å", "C6, C10 and C13": "1 H at 1.09 Å, 1 N at 1.33 to 1.34 Å and 1 C at 1.39 Å (N–C–C 123 to 124°)", "C7": "1 N at 1.34 Å and 2 C at 1.39 and 1.48 Å", "C8": "2 H at 1.09 Å (108° apart), 1 O at 1.45 Å and 1 C at 1.50 Å (O–C–C 108°)", "C9": "3 C (1 at 1.39, 1 at 1.40 and 1 at 1.48 Å)", "H1, H2, H3, H4, H5, H6, H7, H8, H9, H10, H11, H12 and H13": "1 C at 1.08 to 1.10 Å", "O1": "2 C at 1.34 and 1.45 Å (115° apart)", "O2": "1 C at 1.21 Å", "N1, N2 and N3": "2 C at 1.33 to 1.34 Å (115 to 117° apart)", "S": "2 C at 1.75 and 1.79 Å (101° apart)"}, "lowest_mixture_of_other_formulas": [{"formula": "C", "share_of_atoms": 0.391}, {"formula": "(NH4)2S", "space_group": "Fm-3m", "share_of_atoms": 0.344, "formation_energy_eV_per_atom": -0.377, "structure_is_from": "OQMD"}, {"formula": "(NH4)2CO3·H2O", "space_group": "Pnma", "share_of_atoms": 0.266, "formation_energy_eV_per_atom": -0.855, "structure_is_from": "OQMD"}], "energy_above_that_mixture_meV_per_atom": 228}, "measured": ["Measured at 291 K: a = 8.658 Å, b = 9.739 Å, c = 9.919 Å, α = 62.66°, β = 71.42° and γ = 65.02° (Wang, Acta Crystallographica E, 2011; COD 2229348). The relaxed volume is 8.0% smaller. In the measured cell, the relaxed fractional coordinates put every atom but H within 0.14 Å of its measured place, and every H within 0.34 Å. A measured place of H is often rough, above all where it was found with X-rays, which hardly see H and put it too near the atom that it is bonded to."], "notes_on_the_results": {"notes": ["DFT reaches this structure both by itself and after a learned potential has taken the relaxation's first steps. No distortion of lower symmetry was looked for, except any that an order of spins or orbitals brings, so the crystal may be unstable against one.", "Its volume ends 8% smaller than in the measured structure from which it began. The calculation leaves out thermal and zero-point expansion.", "The strongest bonds, judged by their lengths, form separate C₁₃H₁₃O₂N₃S groups, and the shortest contact between those is H–H at 2.18 Å. Between atoms other than H it is C–O at 3.18 Å.", "No moments survive from a start with parallel spins.", "The band gap is indirect, from the zone-boundary point k = (0.5, 0.5, 0.5) to a point near k = (0.2, 0.53, −0.05). The least direct gap lies at a point near k = (0.21, 0.55, 0.63). Here k is in the reciprocal axes of the conventional cell."]}, "run_times": {"relaxation_and_ground_state": ["The learned potential PET-MAD, first guess at the structure, which DFT may not use (64 atoms): 37 s on 4 vCPUs (Intel Xeon).", "r²SCAN+rVV10 single point, 2 runs (64 atoms, 3×3×3 k-mesh, spin-polarised): 21 to 24 s each on 16 vCPUs (AMD EPYC).", "r²SCAN+rVV10 relaxation, 5 runs (64 atoms): from 11 s (12 k-points, 2 steps) to 45 s (3×3×3 k-mesh, 16 steps) on 16 vCPUs (AMD EPYC), summing to 2.2 min.", "r²SCAN+rVV10 single point with band energies, 2 runs (64 atoms, 3×3×3 k-mesh): 17 s (bands at 53 k-points) and 21 s (bands at 97 k-points) on 16 vCPUs (AMD EPYC).", "Together these used 59 vCPU-minutes."]}}